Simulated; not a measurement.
{"formula": "Ra3Cr2H12", "space_group": "P-3m1", "property": "relaxed structure and formation energy", "method": {"name": "r²SCAN", "program": "dft", "known_error": "On compounds other than oxides and halides in our tests, it missed measured formation enthalpies by 0.06 eV per atom and volumes by 1.6% on average."}, "notes": ["DFT took every step of the relaxation. No distortion of lower symmetry was looked for, except any that an order of spins or orbitals brings, so the crystal may be unstable against one.", "The values with spin–orbit coupling rest on a further run, with no atom moved and the spins started along c. All the others leave it out.", "The hull is built from a list of measured and predicted phases of these elements, in the same method. Most of those were relaxed by a learned potential and then loosely by DFT, which in a few left the potential's cell as it was.", "In our tests the cohesive energies of 22 transition metals missed by 0.4 eV per atom on average, and a compound carries its elements' errors in proportion.", "The formation energy leaves out zero-point energy, which matters with so much hydrogen.", "A label such as Ra1 counts that element's sites, in the structure's order.", "The formation energy is relative to bcc Ra, antiferromagnetic bcc Cr and H₂ molecules.", "Our list of phases has no other structure of this formula, so none was compared.", "Nearly all the compounds of Ra from which the hull is built are copies of like elements' compounds, so a missing competing phase is likelier than usual.", "Radium has no stable isotope, so this crystal is radioactive.", "Its gap is called direct or indirect in the zone of the magnetic cell, which is twice as large as the crystal's primitive cell and folds its bands.", "r²SCAN can choose the wrong magnetic order, or give one to a crystal that really has none."], "caution": "Some of these results are doubtful; see the notes after them.", "values": {"formation_energy_eV_per_atom": -0.39, "energy_above_hull_meV_per_atom": 0, "cohesive_energy_eV_per_atom": 2.71, "band_gap_eV": 3.09, "gap_is_direct": false, "least_direct_gap_eV": 3.13, "density_g_per_cm3": 5.17, "volume_Å3_per_atom": 15.0, "magnetic_order": "antiferromagnetic", "kind_of_order_is_decided_in_this_method": true, "net_moment_μB_per_formula_unit": 0.0, "formation_energy_with_spin_orbit_eV_per_atom": -0.39, "band_gap_with_spin_orbit_eV": 3.09, "dimensions_of_bonding": 3, "is_polar": false, "nearest_neighbours_Å": {"Cr–H": 1.72, "Ra–H": 2.76}, "neighbours": {"Ra1": "12 H at 3.10 Å", "Ra2": "12 H (3 at 2.76, 6 at 2.81 and 3 at 3.01 Å) [distorted RaH₁₂ cuboctahedron]", "Cr": "6 H (3 at 1.72 and 3 at 1.74 Å) [CrH₆ octahedron]", "H1": "1 Cr at 1.74 Å and 3 Ra (2 at 2.81 and 1 at 3.01 Å)", "H2": "1 Cr at 1.72 Å and 3 Ra (1 at 2.76 and 2 at 3.10 Å)"}, "shortest_distances_of_other_pairs_Å": {"Ra–Cr": 3.44}, "lowest_mixture_of_other_formulas": [{"formula": "Ra2CrH6", "space_group": "Fm-3m", "share_of_atoms": 0.794, "formation_energy_eV_per_atom": -0.416, "structure_is_by_analogy": true}, {"formula": "H2", "share_of_atoms": 0.118}, {"formula": "CrH2", "space_group": "I4/mmm", "share_of_atoms": 0.088, "formation_energy_eV_per_atom": -0.004, "structure_is_from": "the Materials Project"}], "energy_above_that_mixture_meV_per_atom": -60}, "structure": {"cell": {"a": 5.602, "c": 9.383}, "sites": [["Ra", "1a", 0, 0, 0], ["Ra", "2d", "1/3", "2/3", 0.3631], ["Cr", "2d", "1/3", "2/3", 0.7602], ["H", "6i", 0.1907, 0.8093, 0.6479], ["H", "6i", 0.4816, 0.5184, 0.8609]], "relaxed_in": "r²SCAN", "before_relaxation": {"source": "a guess, made by putting other elements into a known structure and scaling its cell", "space_group": "P-3m1", "cell": {"a": 5.792, "c": 9.303}, "sites": [["Ra", "1a", 0, 0, 0], ["Ra", "2d", "1/3", "2/3", 0.3623], ["Cr", "2d", "1/3", "2/3", 0.768], ["H", "6i", 0.1893, 0.8107, 0.6641], ["H", "6i", 0.4702, 0.5298, 0.8774]]}}, "notes_on_the_results": {"notes": ["Through its 12 H, Ra1 shares edges with 12 Ra and 6 Cr. Through its 12 H, Ra2 shares faces with 3 Ra and 4 Cr, edges with 3 Ra, and corners with 6 Ra. Through its 6 H, Cr shares faces with 4 Ra, and edges with 3 Ra.", "Without a U, the gap in r²SCAN of a compound with moments on an open d shell can be several times too narrow."]}, "run_times": {"relaxation_and_ground_state": ["r²SCAN single point, 5 runs (17 atoms): from 11 s (48 k-points, light settings) to 33 s (36 k-points, spin-polarised) on 4 vCPUs (Intel Xeon), summing to 2.1 min.", "r²SCAN single point, 10 runs (spin-polarised): from 10 s (34 atoms, 32 k-points, light settings) to 61 s (34 atoms, 96 k-points) on 16 vCPUs (Intel Xeon), summing to 4.1 min.", "r²SCAN relaxation (17 atoms, 36 k-points, spin-polarised, 7 steps): 37 s on 16 vCPUs (Intel Xeon).", "r²SCAN single point with band energies, 3 runs (34 atoms, spin-polarised): from 19 s (16 k-points, bands at 12 k-points) to 66 s (96 k-points, bands at 64 k-points) on 16 vCPUs (Intel Xeon), summing to 2.2 min.", "r²SCAN+SOC single point with band energies (34 atoms, 16 k-points, bands at 12 k-points): 2.8 min on 16 vCPUs (Intel Xeon).", "Together these used 2.7 vCPU-hours."]}}